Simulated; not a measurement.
{"formula": "Ti4Cu2N", "space_group": "Fd-3m", "property": "plasma frequency and Fermi velocity", "method": {"name": "r²SCAN", "program": "The DFT code and BoltzTraP2 26.3.1", "known_error": "In our tests on 28 metals, its plasma frequencies missed the measured ones by 13% in the median and were mostly too high, most of all in the magnets Fe and FeSn, at 1.7 and 2.6 times the measured."}, "notes": ["BoltzTraP2 interpolated the bands from 72 irreducible k-points. The sums over the Fermi surface are at 300 K, without spin–orbit coupling. The plasma frequency is Drude's, unscreened. All electrons are taken to have one mean free path λ, which isn't calculated. Correlations that make electrons heavier are left out.", "These are the figures of the magnetic order that is given, and can change much with that order.", "The remaining notes are on the crystal's structure and ground state.", "r²SCAN can give a metal moments that are too large, or that the real one lacks, and can choose the wrong order."], "structure": {"origin_choice": 2, "cell": {"a": 11.4}, "sites": [["Ti", "16c", 0, 0, 0], ["Ti", "48f", 0.4437, 0.125, 0.125], ["Cu", "32e", 0.2083, 0.2083, 0.2083], ["N", "16d", 0.5, 0.5, 0.5]], "relaxed_in": "r²SCAN", "starting_structure": "a calculated one from the Alexandria database"}, "values": {"plasma_frequency_eV": 1.89, "rms_fermi_velocity_1e5_m_per_s": 1.81, "resistivity_times_mean_free_path_1e-16_ohm_m2": 26.6, "spin_polarisation_of_current_percent": 21}, "ground_state": {"method": "r²SCAN", "program": "dft", "energy_above_hull_meV_per_atom": 0, "magnetic_order": "ferromagnetic"}, "notes_on_the_results": {"notes": ["The mean plasma frequency is 1.47 eV for the majority spin and 1.18 eV for the minority spin, which add in squares. In these sums the two spins have 0.27 and 0.28 states per eV and atom, with root-mean-square velocities of 2.00 and 1.59 × 10⁵ m/s. With one relaxation time, the current's spin polarisation is 21%, in favour of the majority spin."]}, "run_times": {"this_property": ["r²SCAN single point with band energies, 7 runs (28 atoms, 6×6×6 k-mesh, spin-polarised): from 23 s (bands at 72 k-points) to 3.3 min (bands at 160 k-points) on 16 vCPUs, summing to 12 min.", "BoltzTraP2, band interpolation and Boltzmann transport, 3 runs (28 atoms): from 4 s (26 bands, 16 irreducible k-points) to 4 s (28 bands, 72 irreducible k-points) on 4 vCPUs (AMD EPYC), summing to 12 s.", "Together these used 3.1 vCPU-hours."]}}